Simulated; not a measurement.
{"formula": "CaMg4Sn2", "space_group": "P4_2/mnm", "property": "surface energy and work function", "of": {"face": "(2 1 1)", "termination": "Mg, with MgSn at 0.16 Å beneath it as cut"}, "method": {"name": "r²SCAN on a slab", "program": "dft", "known_error": "In our r²SCAN tests, work functions were 0.2 eV too low on average and up to 0.7 (37 faces of 16 crystals), and five elements' mean surface energies within 21% of measurement; compounds' are untested."}, "notes": ["The surface stress is rough: in our test on one face of a metal, it went from 0.8 to 1.9 N/m with the mesh and the thickness.", "The cut breaks 11.8 Ca–Mg (3.85 to 3.89 Å), 10.1 Mg–Mg (3.15 to 3.20 Å), 8.4 Mg–Sn (2.91 to 2.92 Å) and 5.0 Ca–Sn (3.45 to 3.65 Å) bonds per nm², for the two new faces together.", "The slab is bare and stoichiometric. A learned potential (PET-OMat) chose its cut and starting positions, from which r²SCAN relaxed it. A reconstruction may have been missed, and no other thickness was tried.", "The values leave out spin–orbit coupling."], "structure": {"cell": {"a": 8.817, "c": 4.558}, "sites": [["Ca", "2a", 0, 0, 0], ["Mg", "8i", 0.1552, 0.5924, 0], ["Sn", "4f", 0.2924, 0.2924, 0]], "relaxed_in": "r²SCAN", "starting_structure": "a calculated one from the Alexandria database", "slab": {"atoms": 56, "thickness_A": 11.9, "surface_cell": {"a": 9.93, "b": 12.68, "gamma": 109.3}}}, "values": {"surface_energy_J_per_m2": 0.67, "work_function_eV": 3.72, "tensile_surface_stress_averaged_over_directions_N_per_m": 0.8, "outer_atoms_move_out_from_slab_middle_A": {"Mg": 0.06}}, "ground_state": {"method": "r²SCAN", "program": "dft", "energy_above_hull_meV_per_atom": 54, "magnetic_order": "none"}, "run_times": {"this_property": ["The learned potential PET-OMat, first guess at the structure, which DFT may not use (14 atoms): 12 s on 4 vCPUs (AMD EPYC).", "The learned potential PET-OMat, screening and relaxations of candidate slabs, 5 runs: from 60 s (at most 112 atoms, 1 face) to 5.1 min (at most 112 atoms, 11 faces) on 16 vCPUs, summing to 12 min.", "r²SCAN relaxation in a fixed cell, 5 runs (cell with vacuum): from 53 s (28 atoms, 24 k-points, 4 steps) to 2.8 min (56 atoms, 24 k-points, 7 steps) on 16 vCPUs (Intel Xeon), summing to 9.6 min.", "r²SCAN single point, 9 runs: from 13 s (14 atoms, 672 k-points) to 3.3 min (56 atoms, 48 k-points, cell with vacuum) on 16 vCPUs, summing to 12 min.", "r²SCAN single point (14 atoms, 660 k-points): 2.9 min on 4 vCPUs (Intel Xeon 6975P-C).", "Together these used 9.1 vCPU-hours.", "These runs were for 5 cuts of its faces together."]}}